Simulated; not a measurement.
{"fragment": "P", "formula": "P", "face": "Al₃Sc(111)", "about": "Part of a survey of atoms and small clusters of C, B, Si and P, some with N or O, which a precursor or co-reactant might leave in the thermal atomic layer deposition of Al3Sc on itself. The slab was cut from the crystal at rev-vdW-DF2's lattice (a = 4.094 Å), and is 7.3 Å thick, with its lowest 50% of atoms held and Al and Sc outermost. In rev-vdW-DF2 it had the lowest surface energy of 9 endings of 5 low-index faces that aren't polar, each in its smallest cell, at chemical potentials midway between those of the film's equilibria with its two neighbouring solids. In rev-vdW-DF2's tests of this slab with Cl, CO and an adatom, a finer k-mesh than the energies' moved an energy of adsorption by up to 0.03 eV (2.3%), a wider cell (where the site was the same) by 0.04 eV (2.8%), and more held layers by 0.11 eV (7.6%), where the percentages are of those energies' mean size.", "method": "Plane-wave PAW DFT. rev-vdW-DF2 made the structures and vibrations, from starts that learned potentials proposed, and r²SCAN+rVV10, optB88-vdW and RPBE are single points on those structures. optB88-vdW is close kin to rev-vdW-DF2, so their agreement shows little, and RPBE has no dispersion, so it binds large fragments too weakly. A star marks what is adsorbed. Each fragment is alone in its cell on a clean face, where a film that grows is crowded and rough. Energies are electronic, with no zero-point energy unless they say so. The slab is Al48Sc16, with its lowest 32 atoms held, in a cell of 1.16 nm² by 22.5 Å, with a dipole correction. Its k-mesh is 2×2 shifted for structures and 3×3 shifted for energies, which are extrapolated from a Gaussian smearing of 0.2 eV. Each energy had a search for lower electronic states. rev-vdW-DF2's also tested for a magnet, and the other methods have spin only where it found one. Free molecules and solids were relaxed in rev-vdW-DF2 too, in cells and meshes of their own, and each method has one cutoff for them and the slab. Atoms count as bonded within 1.22 times the sum of their covalent radii plus 0.1 Å, and hollows of different stacking aren't told apart. Wavenumbers are with the slab held still, so by the reduced mass the stretch of a bond to one of its atoms is too low, by up to about half where that atom is much the lighter.", "search": "The learned potential PET-MAD relaxed 32 starts, which were made by docking it at random sites. Another learned potential relaxed 48 more starts. DFT relaxed 3 of the proposed structures.", "known_errors": ["Against 9 binding energies of H, O and small molecules on Ru, Rh and Ir, derived from measurements, the mean absolute error was 0.33 eV (29% of the mean size) in rev-vdW-DF2, 0.49 (43%) in r²SCAN+rVV10, 0.33 (29%) in optB88-vdW and 0.29 (25%) in RPBE. In rev-vdW-DF2, all of them were too strong. RPBE's error is mostly that of NH₃ and two alkanes, which it binds too weakly or not at all. In rev-vdW-DF2, 7 differences between them of over 0.2 eV (0.61 on average) were 25% off, and 100% had the right sign. So rev-vdW-DF2 missed our pass mark (0.2 eV and 25%, with differences under 50% off and 85% right in sign). Trends between faces are barely tested. No measured case had a halogen, a precursor or a large ligand, or was on Mo or a compound.", "No measured case had B, Si, P, a bare cluster or a C–C scission, and the error in an energy of formation grows with each atom.", "A random 75 early fragments were searched again, about three times as hard and from another seed. In rev-vdW-DF2 that found a state over 0.1 eV lower (3% of a mean formation energy) in 6 of them, by at most 0.8 eV. The larger ones among them had had about 50 to 65 starts on PET-MAD, where later ones have 112."], "formation_energy_eV": {"reaction": "PH3(g) → P* + 1.5 H2(g)", "rev-vdW-DF2": -1.27, "r²SCAN+rVV10": -1.46, "optB88-vdW": -1.31, "RPBE": -0.92, "range": "0.54 eV, 44% of their mean size (0.19 eV without RPBE)", "signs": "agree"}, "in_rev-vdW-DF2": {"bonded": "P to 3 Al and 1 Sc", "bonds_to_the_slab_Å": {"P1–Al(s)": [2.37, 2.37, 2.38], "P1–Sc(s)": [3.24]}, "bader_charge_e": -1.88, "work_function_eV": {"clean": 4.43, "with_it": 4.38}, "d_band_centre_of_the_bonded_atoms_when_clean_eV": 1.92, "largest_move_of_a_slab_atom_Å": 0.46, "wavenumbers_cm-1": "205 240 244", "poses_and_their_eV_above_it_on_the_structures_mesh": [["P to 3 Al and 1 Sc", 0.0], ["P to 3 Al", 0.26], ["P to 2 Al and 1 Sc", 0.28]], "structure_Å": "P1 0.00 0.00 0.88; Sc(s) -0.01 0.01 -2.36; Al(s) -0.02 -2.11 -0.20; Al(s) -1.84 1.06 -0.19; Al(s) 1.82 1.07 -0.20"}, "run_times": ["a search for a fragment's poses with the learned potential PET-MAD (65 atoms): 45 s on 16 vCPUs (AMD EPYC).", "relaxations with a learned potential, and not DFT (65 atoms): 5 s on one shared H100.", "rev-vdW-DF2 relaxation of a slab, 4 runs (64 to 65 atoms): 17 to 49 s each on 16 vCPUs (AMD EPYC, Intel Xeon).", "rev-vdW-DF2 single point on a slab, with a search for lower electronic states, 3 runs (64 to 65 atoms): 12 to 119 s each on 16 vCPUs (AMD EPYC).", "r²SCAN+rVV10 single point on a slab, with a search for lower electronic states, 2 runs (64 to 65 atoms): 69 to 105 s each on 16 vCPUs (AMD EPYC).", "optB88-vdW single point on a slab, with a search for lower electronic states, 2 runs (64 to 65 atoms): 24 to 29 s each on 16 vCPUs (AMD EPYC).", "RPBE single point on a slab, with a search for lower electronic states, 2 runs (64 to 65 atoms): 21 to 25 s each on 16 vCPUs (AMD EPYC).", "rev-vdW-DF2 force constants of an adsorbate by finite differences in the DFT code (65 atoms): 166 s on 16 vCPUs (Intel Xeon)."]}